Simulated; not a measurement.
{"formula": "V12Sn3Sb", "space_group": "Pmmm", "property": "altermagnetism and spin splitting", "method": {"name": "r²SCAN", "program": "dft", "known_error": "Its classing of a given order agreed with a second analysis for all 137 antiferromagnets in our tests, so it is as sure as the calculated order and structure."}, "notes": ["In the calculated order, spins are opposed in all of the V2–V2 pairs at 2.45 Å and in all of the V4–V4 pairs at 2.46 Å. An element's sites are numbered as they come in the structure. The real crystal's pattern can be another.", "The values leave out spin–orbit coupling.", "The remaining notes are on the crystal's structure and ground state.", "r²SCAN can give a metal moments that are too large, or that the real one lacks, and can choose the wrong order."], "caution": "Some of these results are doubtful; see the notes after them.", "structure": {"cell": {"a": 4.971, "b": 4.98, "c": 9.972}, "sites": [["V", "2m", 0, 0.2481, 0], ["V", "2n", 0, 0.2538, 0.5], ["V", "2s", 0.5, 0, 0.1245], ["V", "2s", 0.5, 0, 0.3768], ["V", "4x", 0.2502, 0.5, 0.2534], ["Sn", "1f", 0.5, 0.5, 0], ["Sn", "2q", 0, 0, 0.2522], ["Sb", "1h", 0.5, 0.5, 0.5]], "relaxed_in": "r²SCAN", "starting_structure": "a calculated one, made by putting other elements into a structure from the Materials Project or the Crystallography Open Database and relaxing it with the learned potential PET-OMat"}, "values": {"is_altermagnet": false, "largest_spin_moment_within_a_sphere_μB": 1.33, "best_other_order_less_best_altermagnet_meV_per_magnetic_atom": -1.3}, "ground_state": {"method": "r²SCAN", "program": "dft", "energy_above_hull_meV_per_atom": 16, "magnetic_order": "antiferromagnetic"}, "notes_on_the_results": {"notes": ["It isn't an altermagnet, since an inversion takes one spin's atoms to the other's, which makes the two spins' bands the same at every k-point. Of the orders that were searched, the best altermagnet lies within 4 meV per V of it, which is too close to rank. That compares the best order of each sort on the structure and k-points of the search's rougher runs, and so leaves out what each gains by relaxing.", "The remaining notes are on the crystal's structure and ground state.", "In its magnetic order, a distortion shifts atoms by up to 0.05 Å, which is averaged out in the structure that is given."]}}